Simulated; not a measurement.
{"formula": "C12H14CoF2N2O8", "space_group": "C2/m", "property": "refractive index and optical absorption", "method": {"name": "r²SCAN+rVV10 by independent particles, moved to HSE06's gap, without excitons, local fields, phonons or spin–orbit coupling", "program": "dft", "known_error": "We have no test on magnets, and in our tests on 54 other crystals with direct gaps over 1.2 eV, it missed the refractive index measured below the gap by 3% on average."}, "notes": ["The onsets share the error of HSE06's gap. In our tests on 44 magnetic insulators of 3d metals, HSE06 missed the measured gap, mostly an edge of absorption, by 0.7 eV on average, and was usually too wide.", "The remaining notes are on the crystal's structure and ground state.", "Without a U, the gap in r²SCAN+rVV10 of a compound with moments on an open d shell can be several times too narrow.", "r²SCAN+rVV10 can choose the wrong magnetic order, or give one to a crystal that really has none."], "caution": "Some of these results are doubtful; see the notes after them.", "values": {"refractive_index_at_long_wavelengths": 1.67, "electronic_permittivity": 2.79, "refractive_index_at_589_nm": 1.7, "refractive_index_at_589_nm_by_polarisation": {"along b": 1.49, "at 27° from a": 1.78, "at 54° from c": 1.81}, "birefringence_at_long_wavelengths": 0.29, "birefringence_at_589_nm": 0.318, "abbe_number": 34, "onset_of_direct_absorption_at_1_per_μm_eV": 4.2, "onset_above_band_gap_eV": 0.41, "onset_of_direct_absorption_at_10_per_μm_eV": 4.25, "direct_absorption_at_589_nm_per_μm": 0, "efficiency_of_an_ideal_solar_cell_0.5_μm_thick_by_direct_absorption_percent": 0.0}, "structure": {"cell": {"a": 14.632, "b": 6.542, "c": 8.364, "beta": 117.4}, "sites": [["N", "4i", 0.1392, 0, 0.2408], ["H", "4i", 0.0679, 0, 0.405], ["H", "4i", 0.2275, 0, 0.1028], ["H", "4i", 0.3992, 0, 0.6801], ["H", "8j", 0.0881, 0.1712, 0.8245], ["H", "8j", 0.1026, 0.3244, 0.9787], ["Co", "2a", 0, 0, 0], ["C", "4i", 0.1411, 0, 0.4019], ["C", "4i", 0.2288, 0, 0.2338], ["C", "4i", 0.2259, 0, 0.7376], ["C", "4i", 0.2323, 0, 0.5633], ["C", "4i", 0.3215, 0, 0.3893], ["C", "4i", 0.3261, 0, 0.5584], ["O", "4i", 0.1365, 0, 0.7243], ["O", "4i", 0.3082, 0, 0.8832], ["O", "8j", 0.0534, 0.2291, 0.8907], ["F", "4i", 0.4074, 0, 0.3711]], "relaxed_in": "r²SCAN+rVV10", "starting_structure": "a measured one from the Crystallography Open Database"}, "ground_state": {"method": "r²SCAN+rVV10", "program": "dft", "energy_above_hull_meV_per_atom": 201, "magnetic_order": "ferromagnetic", "kind_of_order_is_decided_in_this_method": false}, "notes_on_the_results": {"notes": ["Every transition is moved up by 2.15 eV, which makes the least direct gap 3.88 eV, as in HSE06. The band gap in HSE06 is 3.79 eV, and without phonons nothing is absorbed between the two.", "The transition across r²SCAN+rVV10's least direct gap, at Γ, is forbidden or nearly so: its Kane energy 2|p|²/m is under 0.01 eV. The first transition at that point whose mean Kane energy is 1 eV or more lies 2.27 eV higher.", "Direct absorption that is under 1 per μm, but can still matter in a thick piece, begins at the least direct gap of 3.88 eV.", "Some polarisation reaches 1 per μm at 4.19 eV, and each has done so by 5.13 eV. But they don't all reach it at once until 5.86 eV.", "Up to 11 eV, the mean ε₂, smoothed by 0.1 eV, has 6 peaks, of which the lowest in energy and the most prominent are 0.77 at 4.3 eV, 3.8 at 6.6 eV, 2.8 at 7.6 eV and 1.8 at 9.8 eV.", "The shift exceeds the gap that it corrects, so the strength of the absorption near the edge is uncertain. Where that absorption is strong, the index is uncertain too, even at long wavelengths. In a magnet one shift for all transitions is crude, and those within an ion's own shell, which colour many such crystals, are missing.", "The remaining notes are on the crystal's structure and ground state.", "Its volume ends 6% smaller than in the measured structure from which it began. The calculation leaves out thermal and zero-point expansion.", "The magnetic order is undecided, since the lowest states are too close to rank with confidence."]}, "run_times": {"this_property": ["HSE06 single point with band energies (39 atoms, 30 k-points, bands at 5 k-points, spin-polarised): 53 s on 16 vCPUs (AMD EPYC).", "r²SCAN+rVV10 single point with independent-particle optics (39 atoms, 128 k-points, 172 bands, k·p interpolation between the k-points, spin-polarised): 1.7 min on 16 vCPUs (Intel Xeon).", "r²SCAN+rVV10 single point with independent-particle optics (39 atoms, 128 k-points, 1 k-point for the optics, 55 empty bands, spin-polarised): 96 s on 16 vCPUs (Intel Xeon).", "Together these used 67 vCPU-minutes."]}}